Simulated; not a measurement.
{"series": "IrO(EtCp)* → Ir(EtCp)* + O* (EtCp is ethylcyclopentadienyl, C7H9), on the clean faces of conductors", "what_changes": "the face", "about": "These values are gathered from the members' own records, and the series may have further members that aren't given here. A pair of members is compared in the methods that have both. The methods disagree on it if two put it in opposite orders, each by more than any stated margin, and it's otherwise too close to tell if one is within that margin. Signs are counted likewise. A percentage is null where the mean size is within the margin. Agreement between methods doesn't show that they're right.", "quantities": [{"quantity": "the reaction's energy, in eV", "methods_and_checks": ["Plane-wave PAW DFT. rev-vdW-DF2 made the structures and vibrations, from starts that learned potentials proposed, and r²SCAN+rVV10, optB88-vdW and RPBE are single points on those structures. optB88-vdW is close kin to rev-vdW-DF2, so their agreement shows little, and RPBE has no dispersion, so it binds large fragments too weakly. A star marks what is adsorbed. Each fragment is alone in its cell on a clean face, where a film that grows is crowded and rough. Energies are electronic, with no zero-point energy unless they say so. Against 9 binding energies of H, O and small molecules on Ru, Rh and Ir, derived from measurements, the mean absolute error was 0.33 eV (29% of the mean size) in rev-vdW-DF2, 0.49 (43%) in r²SCAN+rVV10, 0.33 (29%) in optB88-vdW and 0.29 (25%) in RPBE. In rev-vdW-DF2, all of them were too strong. RPBE's error is mostly that of NH₃ and two alkanes, which it binds too weakly or not at all. In rev-vdW-DF2, 7 differences between them of over 0.2 eV (0.61 on average) were 25% off, and 100% had the right sign. So rev-vdW-DF2 missed our pass mark (0.2 eV and 25%, with differences under 50% off and 85% right in sign). Trends between faces are barely tested. No measured case had a halogen, a precursor or a large ligand, or was on Mo or a compound. In all 26 whole reactions that were checked against tabulated enthalpies (of metal halides, carbonyls and RuO₄), all four methods put the way from the gaseous precursor to the film too far uphill, by a mean 1.6 to 1.9 eV a molecule (47% to 57% of the mean size). Their spread doesn't show this error, and how it's shared among the steps is unknown."], "members": [{"member": "Ir(100)", "note": "IrO(EtCp)* has a ring that lies on the slab, and holds its Ir by only one carbon, so it's well on the way to splitting.", "rev-vdW-DF2": -0.39, "r²SCAN+rVV10": -0.52, "optB88-vdW": -0.49, "RPBE": -0.94}, {"member": "Ir(111)", "note": "IrO(EtCp)* has a ring that lies on the slab, and holds its Ir by only one carbon, so it's well on the way to splitting.", "rev-vdW-DF2": -0.27, "r²SCAN+rVV10": -0.34, "optB88-vdW": -0.36, "RPBE": -0.71}, {"member": "Ir(211)", "note": "IrO(EtCp)* has a ring that lies on the slab, and holds its Ir by only one carbon, so it's well on the way to splitting. Ir(EtCp)* has a ring that lies on the slab, and holds its Ir by only one carbon, so it's well on the way to splitting.", "rev-vdW-DF2": -0.93, "r²SCAN+rVV10": -0.98, "optB88-vdW": -0.93, "RPBE": -1.01}], "agreement": {"margin": 0.05, "all methods but RPBE": {"on_each_member's_sign": {"agree": 3, "disagree": 0}, "on_each_pair's_order": {"agree": 3, "disagree": 0}}, "all methods": {"on_each_member's_sign": {"agree": 3, "disagree": 0}, "on_each_pair's_order": {"agree": 3, "disagree": 0}}, "r²SCAN+rVV10 against rev-vdW-DF2": {"on_each_member's_sign": {"agree": 3, "disagree": 0}, "on_each_pair's_order": {"agree": 3, "disagree": 0}, "mean_difference": -0.0833, "mean_absolute_difference_as_percent_of_the_mean_size": 15.7, "mean_absolute_difference_in_changes_between_members_as_percent_of_their_mean_size": 12.1}, "optB88-vdW against rev-vdW-DF2": {"on_each_member's_sign": {"agree": 3, "disagree": 0}, "on_each_pair's_order": {"agree": 3, "disagree": 0}, "mean_difference": -0.0633, "mean_absolute_difference_as_percent_of_the_mean_size": 11.9, "mean_absolute_difference_in_changes_between_members_as_percent_of_their_mean_size": 15.2}, "RPBE against rev-vdW-DF2": {"on_each_member's_sign": {"agree": 3, "disagree": 0}, "on_each_pair's_order": {"agree": 3, "disagree": 0}, "mean_difference": -0.357, "mean_absolute_difference_as_percent_of_the_mean_size": 67.3, "mean_absolute_difference_in_changes_between_members_as_percent_of_their_mean_size": 71.2}}}, {"quantity": "the barrier, as the rise from the reactants to the highest of them, the top and the products, in eV", "methods_and_checks": ["Plane-wave PAW DFT. rev-vdW-DF2 made the structures and vibrations, from starts that learned potentials proposed, and r²SCAN+rVV10, optB88-vdW and RPBE are single points on those structures. optB88-vdW is close kin to rev-vdW-DF2, so their agreement shows little, and RPBE has no dispersion, so it binds large fragments too weakly. A star marks what is adsorbed. Each fragment is alone in its cell on a clean face, where a film that grows is crowded and rough. Energies are electronic, with no zero-point energy unless they say so. Against 15 barriers of small molecules on Ru, Rh, Ir and NiAl, derived from measurements (three are those of functionals that match molecular beams, one of them RPBE), the mean absolute error was 0.41 eV (46% of the mean size) in rev-vdW-DF2, 0.50 (55%) in r²SCAN+rVV10, 0.35 (39%) in optB88-vdW and 0.16 (18%) in RPBE. On average rev-vdW-DF2 put the 7 from the gas 0.56 eV (77%) too low, the 5 splittings on the surface 0.29 eV (31%) too low and the 3 recombinations 0.28 eV (22%) too high. In rev-vdW-DF2, 29 differences between them of over 0.2 eV (0.87 on average) were 58% off, and 86% had the right sign. So rev-vdW-DF2 missed our pass mark (0.2 eV and 25%, with differences under 50% off and 85% right in sign). RPBE met it. Trends between faces are barely tested. No measured case had a halogen, a precursor or a large ligand, or was on Mo or a silicide. In all 26 whole reactions that were checked against tabulated enthalpies (of metal halides, carbonyls and RuO₄), all four methods put the way from the gaseous precursor to the film too far uphill, by a mean 1.6 to 1.9 eV a molecule (47% to 57% of the mean size). Their spread doesn't show this error, and how it's shared among the steps is unknown."], "members": [{"member": "Ir(100)", "note": "IrO(EtCp)* has a ring that lies on the slab, and holds its Ir by only one carbon, so it's well on the way to splitting.", "rev-vdW-DF2": 0.59, "r²SCAN+rVV10": 0.53, "optB88-vdW": 0.57, "RPBE": 0.81}, {"member": "Ir(111)", "note": "IrO(EtCp)* has a ring that lies on the slab, and holds its Ir by only one carbon, so it's well on the way to splitting.", "rev-vdW-DF2": 0.47, "r²SCAN+rVV10": 0.46, "optB88-vdW": 0.37, "RPBE": 0.06}, {"member": "Ir(211)", "note": "IrO(EtCp)* has a ring that lies on the slab, and holds its Ir by only one carbon, so it's well on the way to splitting. Ir(EtCp)* has a ring that lies on the slab, and holds its Ir by only one carbon, so it's well on the way to splitting.", "rev-vdW-DF2": 0.35, "r²SCAN+rVV10": 0.39, "optB88-vdW": 0.34, "RPBE": 0.4}], "agreement": {"margin": 0.05, "all methods but RPBE": {"on_each_member's_sign": {"agree": 3, "disagree": 0}, "on_each_pair's_order": {"agree": 2, "disagree": 0, "too_close_to_tell": 1}}, "all methods": {"on_each_member's_sign": {"agree": 3, "disagree": 0}, "on_each_pair's_order": {"agree": 2, "disagree": 1}}, "r²SCAN+rVV10 against rev-vdW-DF2": {"on_each_member's_sign": {"agree": 3, "disagree": 0}, "on_each_pair's_order": {"agree": 3, "disagree": 0}, "mean_difference": -0.01, "mean_absolute_difference_as_percent_of_the_mean_size": 7.8, "mean_absolute_difference_in_changes_between_members_as_percent_of_their_mean_size": 41.7}, "optB88-vdW against rev-vdW-DF2": {"on_each_member's_sign": {"agree": 3, "disagree": 0}, "on_each_pair's_order": {"agree": 2, "disagree": 0, "too_close_to_tell": 1}, "mean_difference": -0.0433, "mean_absolute_difference_as_percent_of_the_mean_size": 9.2, "mean_absolute_difference_in_changes_between_members_as_percent_of_their_mean_size": 37.5}, "RPBE against rev-vdW-DF2": {"on_each_member's_sign": {"agree": 3, "disagree": 0}, "on_each_pair's_order": {"agree": 2, "disagree": 1}, "mean_difference": -0.0467, "mean_absolute_difference_as_percent_of_the_mean_size": 48.2, "mean_absolute_difference_in_changes_between_members_as_percent_of_their_mean_size": 262.5}}}]}